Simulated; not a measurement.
{"step": "C2H6* → 2 CH3*", "face": "Al₃Ta(110)", "about": "Part of a network of reactions for the thermal atomic layer deposition of Al3Ta on itself. The slab was cut from the crystal at rev-vdW-DF2's lattice (a = 3.846, c = 8.550 Å), and is 8.1 Å thick, with its lowest 57% of atoms held and Al outermost. In rev-vdW-DF2 it had the lowest surface energy of 23 endings of 9 low-index faces that aren't polar, each in its smallest cell, at chemical potentials midway between those of the film's equilibria with its two neighbouring solids. In rev-vdW-DF2's tests of this slab with Cl, CO and an adatom, a finer k-mesh than the energies' moved an energy of adsorption by up to 0.01 eV (0.7%), a wider cell (where the site was the same) by 0.01 eV (0.6%), and more held layers by 0.04 eV (2.3%), where the percentages are of those energies' mean size.", "method": "Plane-wave PAW DFT in our DFT code. rev-vdW-DF2 made the structures and vibrations, from starts that learned potentials proposed, and r²SCAN+rVV10, optB88-vdW and RPBE are single points on those structures. optB88-vdW is close kin to rev-vdW-DF2, so their agreement shows little, and RPBE has no dispersion, so it binds large fragments too weakly. A star marks what is adsorbed. Each fragment is alone in its cell on a clean face, where a film that grows is crowded and rough. Energies are electronic, with no zero-point energy unless they say so. The slab is Al66Ta18, with its lowest 48 atoms held, in a cell of 1.40 nm² by 27.5 Å, with a dipole correction. Its k-mesh is 2×2 shifted for structures and 3×3 for energies, which are extrapolated from a Gaussian smearing of 0.2 eV. Each energy had a search for lower electronic states. rev-vdW-DF2's also tested for a magnet, and the other methods have spin only where it found one. Wavenumbers are with the slab held still, so by the reduced mass the stretch of a bond to one of its atoms is too low, by up to about half where that atom is much the lighter. Reactants and products are each at their lowest found, and apart, from runs that aren't among those timed here. Free molecules and solids were relaxed in rev-vdW-DF2 too, in cells and meshes of their own, and each method has one cutoff for them and the slab. Atoms count as bonded within 1.22 times the sum of their covalent radii plus 0.1 Å, and hollows of different stacking aren't told apart.", "search": "The learned potential PET-MAD began 18 scans and 40 guesses with the bonds half made, and refined the lowest, which it also tried at 24 other places. Another learned potential climbed from 32 copies of the lowest tops. DFT tried 2 of the lowest paths, and a lower one may exist. Moves between sites and conformers are taken to be faster than the step. One calculator jumped between all these structures, which is the likely cause of any warning on its trajectory's energy.", "known_errors": ["Against 15 barriers of small molecules on Ru, Rh, Ir and NiAl, derived from measurements (three are those of functionals that match molecular beams, one of them RPBE), the mean absolute error was 0.41 eV (46% of the mean size) in rev-vdW-DF2, 0.50 (55%) in r²SCAN+rVV10, 0.35 (39%) in optB88-vdW and 0.16 (18%) in RPBE. On average rev-vdW-DF2 put the 7 from the gas 0.56 eV (77%) too low, the 5 splittings on the surface 0.29 eV (31%) too low and the 3 recombinations 0.28 eV (22%) too high. In rev-vdW-DF2, 29 differences between them of over 0.2 eV (0.87 on average) were 58% off, and 86% had the right sign. So rev-vdW-DF2 missed our pass mark (0.2 eV and 25%, with differences under 50% off and 85% right in sign). RPBE met it. Trends between faces are barely tested. No measured case had a halogen, a precursor or a large ligand, or was on Mo or a silicide.", "A random 162 steps were searched again on PET-MAD alone, about three times as hard and from another seed. In rev-vdW-DF2 its top was over 0.1 eV lower (about 14% of a typical barrier) in 24, and that much higher in 11. Only 10 of the lower ones were converged saddles that lead to the products, and those were at most 0.5 eV lower.", "As a test of the program alone, VASP made r²SCAN+rVV10 single points on the same structures for 1099 steps of smaller fragments without spin. Its barriers differed from our DFT code's by a mean 0.004 eV (0.6% of their mean size), and by at most 0.03."], "outcome": "The top is a saddle that was converged on DFT's forces, with a negative curvature along its mode. DFT relaxations from its two sides gave the structures before and after it. Those could stop at 0.05 eV/Å, so either may be a shelf and no true minimum.", "top_above_the_reactants_eV": {"rev-vdW-DF2": 2.57, "r²SCAN+rVV10": 2.72, "optB88-vdW": 2.59, "RPBE": 2.81, "range": "0.24 eV, 9% of their mean size (0.15 eV without RPBE)"}, "top_above_the_free_molecule_eV": {"rev-vdW-DF2": 2.36, "r²SCAN+rVV10": 2.51, "optB88-vdW": 2.33, "RPBE": 2.89, "range": "0.56 eV, 22% of their mean size (0.18 eV without RPBE)", "signs": "agree"}, "reaction_energy_eV": {"rev-vdW-DF2": 0.16, "r²SCAN+rVV10": 0.23, "optB88-vdW": 0.09, "RPBE": 0.25, "range": "0.16 eV, 88% of their mean size (0.14 eV without RPBE)", "signs": "agree"}, "rates": {"about": "By transition-state theory, at kT/h over the highest in free energy of the top and the two sides, with no tunnelling, diffusion or count of equivalent paths. Where two fragments meet, a constant is per site, and is to be multiplied by both coverages. The adsorbate's atoms vibrate harmonically on a rigid slab, with imaginary modes and those under 50 cm⁻¹ raised to that, which understates the entropy of what is loosely bound.", "°C": [200, 300, 400], "forward": {"rev-vdW-DF2_zero_point_change_to_the_top_eV": -0.13, "rev-vdW-DF2_prefactor_over_the_top_at_300_°C_per_s": "2.6e+11", "log10_rate_constant_per_s": {"rev-vdW-DF2": [-14.6, -10.0, -6.8], "r²SCAN+rVV10": [-16.3, -11.4, -8.0], "optB88-vdW": [-14.8, -10.2, -6.9], "RPBE": [-17.2, -12.2, -8.6], "range": [2.6, 2.2, 1.8], "range_without_RPBE": [1.7, 1.4, 1.2]}}, "backward": {"rev-vdW-DF2_zero_point_change_to_the_top_eV": 0.02, "rev-vdW-DF2_prefactor_over_the_top_at_300_°C_per_s": "3.3e+11", "log10_rate_constant_per_s": {"rev-vdW-DF2": [-14.3, -9.8, -6.7], "r²SCAN+rVV10": [-15.3, -10.6, -7.4], "optB88-vdW": [-15.3, -10.7, -7.4], "RPBE": [-16.0, -11.2, -7.9], "range": [1.7, 1.4, 1.2], "range_without_RPBE": [1.0, 0.9, 0.7]}}, "from_the_gas": {"about": "Of an ideal gas that is trapped at every collision, and then either leaves or takes this step, on 15 sites a nm².", "collisions_per_site_and_s_at_10_Pa": [15000.0, 13000.0, 12000.0], "log10_chance_per_collision": {"rev-vdW-DF2": [-26.6, -22.2, -19.0], "r²SCAN+rVV10": [-28.3, -23.6, -20.2], "optB88-vdW": [-26.3, -21.9, -18.8], "RPBE": [-32.3, -26.9, -23.1], "range": [6.0, 5.0, 4.3], "range_without_RPBE": [2.0, 1.7, 1.4]}}}, "in_rev-vdW-DF2": {"apart": {"C2H6*": "no bond to the slab", "CH3*": "C to 1 Al"}, "along_the_path": {"before": {"eV_against_the_top_on_the_structures_mesh": -2.53, "parting_C1–C5_Å": 1.53, "bonded": "no bond to the slab"}, "top": {"eV_against_the_top_on_the_structures_mesh": 0.0, "parting_C1–C5_Å": 2.19, "bonded": "C to 1 Al (×2)"}, "after": {"eV_against_the_top_on_the_structures_mesh": -2.22, "parting_C1–C5_Å": 3.35, "bonded": "C to 1 Al (×2)"}}, "at_the_top": {"bonds_to_the_slab_Å": {"C1–Al(s)": [2.32], "C5–Al(s)": [2.33]}, "own_bonds_Å": {"C1–H2": 1.09, "C1–H3": 1.09, "C1–H4": 1.1, "C5–H6": 1.09, "C5–H7": 1.09, "C5–H8": 1.1}, "bader_charge_e": -0.47, "bader_charges_e": {"C1": -0.33, "H2": 0.03, "H3": 0.03, "H4": 0.02, "C5": -0.32, "H6": 0.03, "H7": 0.03, "H8": 0.02}, "work_function_eV": {"clean": 4.01, "with_it": 3.78}, "largest_move_of_a_slab_atom_Å": 0.27, "wavenumbers_cm-1": "582i 70 88 129 151 228 265 274 606 675 762 787 1093 1120 1365 1368 1375 1391 2891 2900 3035 3049 3108 3116", "structure_Å": "C1 0.00 0.00 2.32; H2 -0.64 -0.30 3.16; H3 0.98 0.36 2.63; H4 -0.51 0.76 1.70; C5 0.55 -2.11 2.31; H6 -0.44 -2.51 2.55; H7 1.12 -1.82 3.19; H8 1.12 -2.83 1.70; Al(s) 0.28 -1.04 0.27"}}, "notes": ["No barrier was sought between the gas and its adsorbed state."], "run_times": ["a search for a fragment's poses with the learned potential PET-MAD (92 atoms): 185 s on 16 vCPUs (AMD EPYC).", "a search for a step's saddles with the learned potential PET-MAD (92 atoms): 1,849 s on 16 vCPUs (AMD EPYC).", "rev-vdW-DF2 search for a saddle and its ends in our DFT code, with the learned potential PET-MAD choosing the steps, 2 runs (92 atoms): 483 to 2,237 s each on 16 vCPUs (Intel Xeon).", "rev-vdW-DF2 relaxation of a slab in our DFT code (84 atoms): 35 s on 16 vCPUs (AMD EPYC).", "rev-vdW-DF2 single point on a slab in our DFT code, with a search for lower electronic states, 3 runs (84 to 92 atoms): 17 to 276 s each on 16 vCPUs (AMD EPYC).", "r²SCAN+rVV10 single point on a slab in our DFT code, with a search for lower electronic states, 2 runs (84 to 92 atoms): 101 to 170 s each on 16 vCPUs (AMD EPYC).", "optB88-vdW single point on a slab in our DFT code, with a search for lower electronic states, 2 runs (84 to 92 atoms): 38 to 102 s each on 16 vCPUs (AMD EPYC, Intel Xeon).", "RPBE single point on a slab in our DFT code, with a search for lower electronic states, 2 runs (84 to 92 atoms): 43 to 49 s each on 16 vCPUs (AMD EPYC).", "searches for saddles and their ends with a learned potential, and not DFT (92 atoms): 10 s on one shared H100.", "rev-vdW-DF2 force constants of an adsorbate by finite differences in our DFT code, 2 runs (92 atoms): 602 to 615 s each on 16 vCPUs (Intel Xeon)."]}